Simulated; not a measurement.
{"formula": "LaFe2Si", "space_group": "R-3m", "property": "magnetic ground state among collinear orders", "method": {"name": "r²SCAN", "program": "dft", "known_error": "On metals of V to Ni other than oxides and halides in our tests, it told rightly whether a magnet has a net moment or is an antiferromagnet in 82 of 96, made strong magnets' net moments 14% too large on average, and gave moments to 13 of 22 that have no magnetic order. Its competing phases and elements may have used any of our builds. Put on one zero, their energies agreed within 0.13 meV per atom in nine of ten, but about one magnetic run in fifty ended in another state."}, "notes": ["The moments are spins alone, and a site's is that within a sphere whose radius is about 0.4 of its atom's shortest bond.", "r²SCAN puts the magnetic metals Cr, Fe and Co too low in energy beside many of their compounds, so one that has been made can seem unstable, most of all where that element is among its competing phases.", "Plain r²SCAN's moments in the antiferromagnetic metals that we tested were about right where the measured ones are large, but 1 to 2 μB too high where those are about 2 μB or less. Plain r²SCAN also gives moments, small or large, to many metals that have no magnetic order."], "caution": "Some of these results are doubtful; see the notes after them.", "structure": {"cell": {"a": 4.093, "c": 15.619}, "sites": [["La", "3a", 0, 0, 0], ["Fe", "6c", 0, 0, 0.1847], ["Si", "3b", 0, 0, 0.5]], "relaxed_in": "r²SCAN", "starting_structure": "a calculated one from the Alexandria database"}, "values": {"magnetic_order": "antiferromagnetic", "kind_of_order_is_decided_in_this_method": true, "net_moment_μB_per_formula_unit": 0.0, "site_moments_μB": {"Fe": [2.12, -2.12], "Si": [0.06, -0.06]}, "list_of_orders": [{"order": "the ground state's order (spins opposed in none of the Fe–Fe pairs at 2.44 Å and all at 5.14 Å)", "energy_meV_per_magnetic_atom": -11.4}, {"order": "parallel spins", "energy_meV_per_magnetic_atom": 0}, {"order": "spins opposed in 1/3 of the Fe–Fe pairs at 2.44 Å and 2/3 at 5.14 Å", "energy_meV_per_magnetic_atom": 51}, {"order": "spins opposed in 1/3 of the Fe–Fe pairs at 2.44 Å and 1/3 at 5.14 Å", "energy_meV_per_magnetic_atom": 68}, {"order": "spins opposed in all of the Fe–Fe pairs at 2.44 Å and all at 5.14 Å", "energy_meV_per_magnetic_atom": 308}]}, "ground_state": {"method": "r²SCAN", "program": "dft", "energy_above_hull_meV_per_atom": 155}, "notes_on_the_results": {"notes": ["By their coarse meshes of k-points, the list's energies can be several meV off.", "Spins are parallel out to 4.76 Å, and opposed in all of the Fe–Fe pairs at 5.21 Å and in all at 5.72 Å. The spins form alternating (001) layers, 5.2 Å apart.", "This is the lowest state found from 14 collinear starts. The list's distances and energies, per Fe, are from rougher runs with fewer k-points, on the structure relaxed from parallel spins. With the two compared states relaxed and with the full k-points, this state lies 13.4 meV per Fe below parallel spins. The list leaves out further states, from +149 up."]}}